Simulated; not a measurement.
{"formula": "C6H10Cl2N2", "space_group": "C2/c", "property": "band gap", "method": {"name": "HSE06, without phonons or spin–orbit coupling, but for the values that name the coupling", "program": "dft", "known_error": "In our tests on crystals of molecules or rare-gas atoms, HSE06's gap was 2 to 4.6 eV narrower than our G₀W₀'s and 3.8 narrower than one measured band gap, though 0.3 above one edge of absorption."}, "notes": ["HSE06's band edges were sought on its k-mesh, at points where the ground state's bands lie at or near their edges, and where its own levels pointed to a narrower gap. So a place that symmetry doesn't fix is usually taken from those bands, and is only rough.", "Coordinates of k are in the reciprocal axes of the conventional cell."], "values": {"band_gap_eV": 5.33, "gap_type": "indirect", "valence_top_at": "near k = (0.38, 0, 0.02)", "conduction_bottom_at": "near k = (0.35, 1, 0.03)", "least_direct_gap_eV": 5.36, "least_direct_gap_at": "near k = (0.47, 0.07, 0)", "band_gap_with_spin_orbit_eV": 5.33}, "structure": {"cell": {"a": 7.238, "b": 14.364, "c": 7.801, "beta": 95.75}, "sites": [["C", "8f", 0.0887, 0.4085, 0.2235], ["C", "8f", 0.089, 0.4246, 0.7235], ["C", "8f", 0.1785, 0.4921, 0.1973], ["H", "8f", 0.1034, 0.2832, 0.6506], ["H", "8f", 0.1591, 0.344, 0.2004], ["H", "8f", 0.1829, 0.0079, 0.8442], ["H", "8f", 0.2093, 0.1539, 0.382], ["H", "8f", 0.2613, 0.3181, 0.8182], ["N", "8f", 0.1872, 0.3381, 0.7015], ["Cl", "8f", 0.0233, 0.1738, 0.9858]], "relaxed_in": "r²SCAN+rVV10", "starting_structure": "a measured one from the Crystallography Open Database"}, "ground_state": {"method": "r²SCAN+rVV10", "program": "dft", "energy_above_hull_meV_per_atom": 163, "band_gap_eV": 4.48, "magnetic_order": "none"}, "notes_on_the_results": {"notes": ["At their nearest, the two edges' k-points lie 0.24 Å⁻¹ apart.", "Spin–orbit coupling doesn't change the gap in r²SCAN on this structure, and so is taken not to change HSE06's.", "The remaining notes are on the crystal's structure and ground state.", "Another structure of this formula, a measured one (COD 7101077) in space group P-1, made of separate Cl and C₆H₁₀N₂ groups whose atoms are bonded differently, lies 16 meV per atom below the crystal."]}, "run_times": {"this_property": ["HSE06 single point with band energies (40 atoms, 20 k-points, bands at 6 k-points): 34 s on 16 vCPUs (Intel Xeon).", "r²SCAN single point (40 atoms, 30 k-points): 12 s on 4 vCPUs (Intel Xeon).", "r²SCAN single point (40 atoms, 96 k-points): 10 s on 16 vCPUs (Intel Xeon).", "r²SCAN single point with band energies, 3 runs (40 atoms, 30 k-points): from 6 s (bands at 15 k-points) to 18 s (bands at 69 k-points) on 16 vCPUs, summing to 31 s.", "r²SCAN+SOC single point with band energies (40 atoms, 30 k-points, with a search for the band edges over many further k-points): 14 s on 16 vCPUs (AMD EPYC).", "Together these used 25 vCPU-minutes.", "Of these, the runs added for a study of the band edges with spin–orbit coupling (methods run: r²SCAN, r²SCAN+SOC) used 15 vCPU-minutes.", "A calculation may also rest on runs that weren't added for it."]}}